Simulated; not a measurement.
{"property": "hyperfine couplings of a paramagnetic defect, as ESR and ENDOR would see them", "host": "hexagonal La₂O₃", "formula": "La2O3", "defect": "Mn on a site of La", "symbol": "Mn_La", "charge": 1, "spin_S": "3/2", "method": "Every coupling is calculated by DFT, and not measured, in the plane-wave PAW program VASP 6.6.1 (a patched build), with the tensors as in Szász, Hornos, Marsman and Gali (Phys. Rev. B 88, 075202). Each is under its method's name: the screened hybrid HSE06; DD-PBE0, an unscreened hybrid with a share of 1/ε∞ = 0.225 of exact exchange (with ε∞ from r²SCAN in our DFT code); the meta-GGA r²SCAN; or the GGA PBEsol. With less exact exchange a trapped carrier tends to spread further. The cell has 120 sites, on r²SCAN's lattice from our DFT code, with the Γ point alone, a cutoff of 400 eV and the PAW files La_GW, Mn_pv and O. The starting structure and the spin came from an earlier search over sites, shapes and spins, in r²SCAN and HSE06 in our DFT code. HSE06 relaxed it at that spin, aiming at forces under 0.05 eV/Å. Each method was then made self-consistent at that one structure and spin, from HSE06's orbitals. The contact term includes VASP's perturbative term for the core's polarisation at Mn and O, which VASP finds with a GGA's potential in every method. It leaves out the frozen core's polarisation at La. No quadrupole coupling is given for La, as the field gradient there depends too much on the PAW file or on spin–orbit coupling. No zero-field splitting is given, since this method can't give one for spins on heavier atoms or on separate anions. The calculation is scalar-relativistic, with no spin–orbit coupling, and so has no g shift and no orbital term. It has no vibrations either. Nuclear spins, moments and abundances are from EasySpin's table, after Stone (IAEA INDC(NDS)-0658 and 0650).", "lab_check": "For transition-metal guests' own nuclei, the method missed its check against 28 measured couplings: HSE06's median error in a coupling's size was 39%, with 8 within 30%. DD-PBE0's was 39%, r²SCAN's 51% and PBEsol's 48%. Even the 16 d³ and d⁵ ions of V to Fe, which have little orbital moment, were all too small in size in HSE06, by 30 to 57%. The 5 d⁷ and d⁸ ions of Co, Ni and Cu, whose orbital term is left out, were all too large, by 15 to 216%. For nuclei other than transition-metal guests' own, the method passed its check against 73 measured couplings of 45 centres: HSE06's median error in a coupling's size was 7%, with 65 within 30%. DD-PBE0's was 7%, r²SCAN's 10% and PBEsol's 19%. HSE06's median error in 16 measured quadrupole couplings' sizes was 8%, and 58 of 71 centres had the point group of their source's model. Signs weren't checked, and many of the measured values were read from abstracts or from others' tables. Another 8 measured centres have no finished calculation.", "known_error": "In tests in HSE06 on a few centres, the largest coupling of the atom with the most spin changed by up to 7% in a cell twice as large (5 centres, in SiC, AlN, Si₃N₄ and HfO₂), by up to 3% with a higher cutoff and finer grids (9 centres), and by under 1% when relaxed further (10). In the first two of those tests, weaker couplings changed by up to 11% and 6%. All of those were at the Γ point. For five more centres in smaller cells of InGaZnO₄, In₂O₃ and ZnO, three of them at a mean-value point, the higher cutoff and finer grids changed none by over 4%. In narrower gaps the spin reaches further, and the errors are larger: for Se⁺ in Si, in PBEsol, 512 sites on a mesh changed the nearest Si's coupling by about 20%, and a weaker one by over a factor of two. Each PAW file was tested on a few small radicals or free ions, against all-electron X2C in PySCF in the same functional, with the coupling's operator by our own code. Each isotope below has VASP's error in a for the worst test with s-like spin, and for the worst with pure p or d spin, whose a comes from polarisation alone, where there was such a test. Those errors are percentages of the all-electron HSE06 value, and a positive one lies on the side away from zero. With p or d spin, much of r²SCAN's and PBEsol's difference from HSE06 in a is this error in the core's treatment, so b and the atoms' spins compare the functionals more fairly. The field gradients weren't tested in that way. Quadrupole couplings of B, Zn, Ga, Ge and In may be somewhat off. Searching 47 defects again, with three times the random moves, found a state that was over 0.1 eV lower at 5 of their 154 stable charges (3%), all in oxides.", "definitions": "Couplings are for H = S·A·I, with the state's whole spin S, and include the sign of the isotope's magnetic moment. The isotropic part a is the contact term. The axial part b is half of the dipolar principal value of largest size, so an axial tensor has a + 2b along its axis and a − b across it. At g = 2, 28.0 MHz splits a line by 1 mT. Vzz is the electric field gradient's principal value of largest size, and η is |Vxx − Vyy|/|Vzz|. In the methods other than HSE06, b and Vzz are from the principal values whose axes lie nearest to HSE06's. An atom's spin is the net spin, in electrons, of all the space that is nearer to it than to any other atom, so a vacancy's is shared among its neighbours. The parts by angular momentum are those within its PAW sphere, which misses much of a diffuse orbital and can take in some of a neighbour's. Places are in Å from the defect's middle. They and the axes are in the Cartesian frame of the primitive cell below. A small v is a vacancy.", "notes": ["In the search this charge was never the lowest, at any Fermi level in the gap, so it would be seen only out of equilibrium, as after light or irradiation.", "Spin lies in the d shell of Mn. Except in high-spin d⁵ and octahedral d³, the missing orbital term can change its couplings by up to a factor of three, or even their sign."], "structure_in_HSE06": {"in_words": "One Mn lies 0.80 Å from a 7-fold site of La, with 4 O at 1.76 to 1.83 Å.", "atoms_as_element_x_y_z_spin": ["Mn 0.00 0.00 0.00 2.81", "O 0.01 0.00 -1.76 0.00", "O 1.60 0.77 0.18 0.04", "O 0.17 -1.77 0.17 0.04", "O -1.56 0.95 0.12 0.07", "La -1.99 1.17 -2.45 0.00", "La 2.07 1.11 -2.43 0.00", "La 0.08 -2.34 -2.45 0.00", "O -2.21 -1.31 2.36 0.00", "O 0.06 2.60 2.36 0.00", "O 2.36 -1.34 2.42 0.00"]}, "spin_on_all_atoms_by_element": {"HSE06": {"La": 0.03, "Mn": 2.81, "O": 0.16}, "DD-PBE0": {"La": 0.03, "Mn": 2.78, "O": 0.19}, "r²SCAN": {"La": 0.04, "Mn": 2.65, "O": 0.31}, "PBEsol": {"La": 0.06, "Mn": 2.53, "O": 0.41}}, "isotopes": {"⁵⁵Mn": {"I": "5/2", "γ/2π_MHz/T": 10.529, "Q_barn": 0.33, "natural_abundance_percent": 100.0, "tests_on_radicals": {"with pure d spin": {"all_electron_a_in_HSE06_MHz": -291, "VASP's_error_percent": {"HSE06": -9, "r²SCAN": 13, "PBEsol": 0}}}}, "¹⁷O": {"I": "5/2", "γ/2π_MHz/T": -5.774, "Q_barn": -0.0256, "natural_abundance_percent": 0.038, "tests_on_radicals": {"with s-like spin": {"all_electron_a_in_HSE06_MHz": -275, "VASP's_error_percent": {"HSE06": 3, "r²SCAN": 15, "PBEsol": 6}}, "with pure p spin": {"all_electron_a_in_HSE06_MHz": -58.8, "VASP's_error_percent": {"HSE06": 5, "r²SCAN": 69, "PBEsol": 19}}, "VASP's_error_in_b_in_HSE06_percent": 2}}, "¹³⁹La": {"I": "7/2", "γ/2π_MHz/T": 6.061, "Q_barn": 0.2, "natural_abundance_percent": 99.91, "tests_on_radicals": {"with pure d spin": "none", "with s-like spin": {"all_electron_a_in_HSE06_MHz": 2920, "VASP's_error_percent": {"HSE06": -8, "r²SCAN": -11, "PBEsol": -17}}, "VASP's_error_in_b_in_HSE06_percent": -2}}}, "about_the_shells": "No symmetry was imposed on the runs. The approximate point group has those of the crystal's operations that keep the nearby atoms within 0.07 Å (0.2 Å in a flexible network, if its bonds match), and the main spins and their couplings within 15%, in HSE06 or on a mesh if one was run. Spins and tensors are averaged over it, since the supercell and its k-point often have less symmetry than the defect. Where they split like nuclei by more than that, the group found is too low. A shell is the nuclei of one element that lie about as far from the defect's middle and whose principal values match within about 5% of the largest, by symmetry or by chance. Its values are their mean, and its place, neighbours and axis are those of one of them. Only the defect's own atoms, those with the most spin and the most strongly coupled are given, and none that lies nearly as close to the defect's image in the next cell. The values are for one frozen structure, whose spin can be gathered on fewer atoms than ESR finds. A real centre that hops or tunnels between like distortions shows their average, and one on another of the host's sites may differ.", "approximate_point_group": "Cs", "shells": [{"nucleus": "⁵⁵Mn", "count": 1, "role": "the defect's own and the one with the most spin in HSE06", "place_Å": "0.00 0.00 0.00", "neighbours": "4 O at 1.76 to 1.83 Å", "spin_on_each_atom": {"HSE06": 2.811, "DD-PBE0": 2.778, "r²SCAN": 2.655, "PBEsol": 2.533}, "spin_in_its_sphere_in_HSE06": {"s": 0.015, "p": 0.021, "d": 2.751}, "isotropic_a_MHz": {"HSE06": -111, "DD-PBE0": -112, "r²SCAN": -96.3, "PBEsol": -102}, "core's_part_of_a_in_HSE06_MHz": -230, "axial_b_MHz": {"HSE06": -9.81, "DD-PBE0": -9.93, "r²SCAN": -8.83, "PBEsol": -10.7}, "principal_values_in_HSE06_MHz": [-131, -108, -94.9], "axis_of_b_in_HSE06": "0.55 -0.32 0.77", "quadrupole_coupling_eQVzz/h_MHz": {"HSE06": 71.7, "DD-PBE0": 71.5, "r²SCAN": 69.7, "PBEsol": 66.4}, "η_in_HSE06": 0.66}, {"nucleus": "¹⁷O", "count": 1, "place_Å": "-1.56 0.95 0.12", "from_the_nearest_atom_with_the_most_spin_Å": 1.83, "neighbours": "1 Mn at 1.83 Å and 3 La at 2.54 to 2.61 Å", "spin_on_each_atom": {"HSE06": 0.069, "DD-PBE0": 0.073, "r²SCAN": 0.087, "PBEsol": 0.095}, "spin_in_its_sphere_in_HSE06": {"s": 0.003, "p": 0.039}, "isotropic_a_MHz": {"HSE06": -10.7, "DD-PBE0": -10.6, "r²SCAN": -12.6, "PBEsol": -8.58}, "core's_part_of_a_in_HSE06_MHz": 2.41, "axial_b_MHz": {"HSE06": 3.87, "DD-PBE0": 3.87, "r²SCAN": 3.99, "PBEsol": 3.69}, "principal_values_in_HSE06_MHz": [-18.0, -11.1, -2.95], "quadrupole_coupling_eQVzz/h_MHz": {"HSE06": 1.57, "DD-PBE0": 1.56, "r²SCAN": 1.48, "PBEsol": 1.43}, "η_in_HSE06": 0.39}, {"nucleus": "¹³⁹La", "count": 3, "place_Å": "-1.99 1.17 -2.45", "from_the_nearest_atom_with_the_most_spin_Å": 3.36, "neighbours": "7 O at 2.32 to 2.71 Å", "spin_on_each_atom": {"HSE06": 0.004, "DD-PBE0": 0.004, "r²SCAN": 0.005, "PBEsol": 0.008}, "spin_in_its_sphere_in_HSE06": {"s": 0.001, "p": 0.001, "d": 0.001}, "isotropic_a_MHz": {"HSE06": 14.4, "DD-PBE0": 14.8, "r²SCAN": 16.0, "PBEsol": 18.4}, "axial_b_MHz": {"HSE06": 1.32, "DD-PBE0": 1.37, "r²SCAN": 1.44, "PBEsol": 1.86}, "principal_values_in_HSE06_MHz": [17.0, 13.4, 12.7], "axis_of_b_in_HSE06": "0.55 -0.32 0.77"}, {"nucleus": "¹⁷O", "count": 2, "place_Å": "0.17 -1.77 0.17", "from_the_nearest_atom_with_the_most_spin_Å": 1.79, "neighbours": "1 Mn at 1.79 Å and 3 La at 2.55 to 2.70 Å", "spin_on_each_atom": {"HSE06": 0.044, "DD-PBE0": 0.053, "r²SCAN": 0.085, "PBEsol": 0.111}, "spin_in_its_sphere_in_HSE06": {"s": 0.002, "p": 0.024}, "isotropic_a_MHz": {"HSE06": -4.73, "DD-PBE0": -4.68, "r²SCAN": -7.29, "PBEsol": -3.68}, "core's_part_of_a_in_HSE06_MHz": 1.77, "axial_b_MHz": {"HSE06": 7.44, "DD-PBE0": 7.22, "r²SCAN": 6.36, "PBEsol": 5.95}, "principal_values_in_HSE06_MHz": [-14.0, -10.3, 10.1], "axis_of_b_in_HSE06": "0.35 0.91 -0.21", "quadrupole_coupling_eQVzz/h_MHz": {"HSE06": -4.84, "DD-PBE0": -4.75, "r²SCAN": -4.39, "PBEsol": -3.99}, "η_in_HSE06": 0.25}, {"nucleus": "¹⁷O", "count": 1, "place_Å": "0.01 0.00 -1.76", "from_the_nearest_atom_with_the_most_spin_Å": 1.76, "neighbours": "1 Mn at 1.76 Å and 3 La at 2.41 to 2.44 Å", "spin_on_each_atom": {"HSE06": 0.004, "DD-PBE0": 0.013, "r²SCAN": 0.045, "PBEsol": 0.071}, "spin_in_its_sphere_in_HSE06": {"p": -0.007}, "isotropic_a_MHz": {"HSE06": -1.58, "DD-PBE0": -1.58, "r²SCAN": -3.09, "PBEsol": -0.94}, "core's_part_of_a_in_HSE06_MHz": 0.03, "axial_b_MHz": {"HSE06": 7.2, "DD-PBE0": 6.93, "r²SCAN": 5.83, "PBEsol": 5.54}, "principal_values_in_HSE06_MHz": [12.8, -9.6, -7.95], "axis_of_b_in_HSE06": "0.01 -0.01 1.00", "quadrupole_coupling_eQVzz/h_MHz": {"HSE06": -6.28, "DD-PBE0": -6.2, "r²SCAN": -5.85, "PBEsol": -5.32}, "η_in_HSE06": 0.14}, {"nucleus": "¹³⁹La", "count": 2, "place_Å": "2.06 -3.36 0.81", "from_the_nearest_atom_with_the_most_spin_Å": 4.02, "neighbours": "7 O at 2.35 to 2.71 Å", "spin_on_each_atom": {"HSE06": 0.005, "DD-PBE0": 0.005, "r²SCAN": 0.007, "PBEsol": 0.009}, "spin_in_its_sphere_in_HSE06": {"p": 0.001, "d": 0.003, "f": 0.001}, "isotropic_a_MHz": {"HSE06": 6.7, "DD-PBE0": 6.91, "r²SCAN": 8.03, "PBEsol": 9.55}, "axial_b_MHz": {"HSE06": 0.79, "DD-PBE0": 0.82, "r²SCAN": 0.86, "PBEsol": 1.07}, "principal_values_in_HSE06_MHz": [8.27, 6.11, 5.71], "axis_of_b_in_HSE06": "-0.51 0.81 -0.29"}, {"nucleus": "¹³⁹La", "count": 2, "place_Å": "-1.92 -3.35 0.82", "from_the_nearest_atom_with_the_most_spin_Å": 3.95, "neighbours": "7 O at 2.36 to 2.70 Å", "spin_on_each_atom": {"HSE06": 0.0, "DD-PBE0": 0.0, "r²SCAN": 0.001, "PBEsol": 0.002}, "spin_in_its_sphere_in_HSE06": {"p": -0.001}, "isotropic_a_MHz": {"HSE06": -0.53, "DD-PBE0": -0.45, "r²SCAN": -0.51, "PBEsol": 0.33}, "axial_b_MHz": {"HSE06": -0.45, "DD-PBE0": -0.43, "r²SCAN": -0.38, "PBEsol": -0.32}, "principal_values_in_HSE06_MHz": [-1.44, -0.21, 0.04], "axis_of_b_in_HSE06": "0.90 0.31 -0.30"}, {"nucleus": "¹³⁹La", "count": 2, "place_Å": "-3.83 -0.06 0.81", "from_the_nearest_atom_with_the_most_spin_Å": 3.91, "neighbours": "7 O at 2.37 to 2.70 Å", "spin_on_each_atom": {"HSE06": 0.002, "DD-PBE0": 0.003, "r²SCAN": 0.004, "PBEsol": 0.006}, "spin_in_its_sphere_in_HSE06": {"d": 0.002}, "isotropic_a_MHz": {"HSE06": 0.25, "DD-PBE0": 0.26, "r²SCAN": 0.06, "PBEsol": 0.54}, "axial_b_MHz": {"HSE06": -0.2, "DD-PBE0": -0.2, "r²SCAN": -0.23, "PBEsol": -0.24}, "principal_values_in_HSE06_MHz": [0.63, 0.27, -0.15]}], "agreement_between_methods": {"about": "Each is against HSE06. The overlap is 1 − Σ|s − s′|/Σ(|s| + |s′|) over all atoms, and is 1 where their spins are the same. The counts and the mean are over the shells above that have a principal value of 5 MHz or more in HSE06, and the mean is of the changes' sizes, in the principal value whose axis lies nearest to that of HSE06's largest. DD-PBE0 has nearly HSE06's share of exact exchange in this host, so their agreement is little test.", "DD-PBE0": {"overlap_of_the_atoms'_spins": 0.99, "shells_with_the_same_sign_of_a": "6 of 6", "same_strongest_shell": true, "mean_change_in_the_largest_principal_value_percent": 2}, "r²SCAN": {"overlap_of_the_atoms'_spins": 0.95, "shells_with_the_same_sign_of_a": "6 of 6", "same_strongest_shell": true, "mean_change_in_the_largest_principal_value_percent": 16}, "PBEsol": {"overlap_of_the_atoms'_spins": 0.91, "shells_with_the_same_sign_of_a": "6 of 6", "same_strongest_shell": true, "mean_change_in_the_largest_principal_value_percent": 22}}, "host_crystal": {"space_group": "P-3m1", "primitive_cell_Å": ["3.9352 0.0000 0.0000", "-1.9676 3.4080 0.0000", "0.0000 0.0000 6.1270"], "supercell_matrix": [[2, 4, 0], [2, -2, 0], [-1, -2, -2]], "nearest_image_Å": 13.6}, "run_times": ["a rough start in PBEsol or PBEsol+U, an HSE06 relaxation, and the couplings in HSE06 and then in the three other methods, in VASP (120 atoms): 9,634 s on 16 vCPUs (Intel Xeon)."]}